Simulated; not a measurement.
{"formula": "Sr2SiSe4", "space_group": "P2_1/m", "property": "band gap", "method": {"name": "HSE06, without phonons or spin–orbit coupling, but for the values that name the coupling", "program": "dft", "known_error": "In our tests on 150 semiconductors to which it gave 1 to 4 eV, HSE06 missed the measured gap by 0.3 eV on average, and was up to about 1 eV too narrow in ionic ones."}, "notes": ["Coordinates of k are in the reciprocal axes of the conventional cell."], "structure": {"cell": {"a": 6.883, "b": 6.933, "c": 8.482, "beta": 108.1}, "sites": [["Sr", "2e", 0.2237, 0.25, 0.0531], ["Sr", "2e", 0.2669, 0.25, 0.5685], ["Si", "2e", 0.7793, 0.25, 0.2009], ["Se", "2e", 0.5873, 0.25, 0.3757], ["Se", "2e", 0.6071, 0.25, 0.9261], ["Se", "4f", 0.003, 0.0035, 0.7389]], "relaxed_in": "r²SCAN+rVV10", "starting_structure": "a calculated one from the Alexandria database"}, "values": {"band_gap_eV": 3.11, "gap_type": "indirect", "valence_top_at": "Γ", "conduction_bottom_at": "zone-boundary point k = (0.5, 0, 0)", "least_direct_gap_eV": 3.18, "least_direct_gap_at": "Γ", "band_gap_with_spin_orbit_eV": 3.07}, "ground_state": {"method": "r²SCAN+rVV10", "program": "dft", "energy_above_hull_meV_per_atom": 0, "band_gap_eV": 2.65, "magnetic_order": "none"}, "notes_on_the_results": {"notes": ["The gap with spin–orbit coupling is HSE06's, less the 0.04 eV that the coupling takes from the gap in r²SCAN on this structure."]}, "run_times": {"this_property": ["HSE06 single point with band energies (14 atoms, 24 k-points, bands at 5 k-points): 33 s on 16 vCPUs (AMD EPYC).", "r²SCAN single point, 2 runs (14 atoms): 12 s (24 k-points) and 28 s (96 k-points) on 4 vCPUs (AMD EPYC).", "r²SCAN single point with band energies (14 atoms, 24 k-points, bands at 84 k-points): 15 s on 16 vCPUs (AMD EPYC).", "r²SCAN single point with band energies (14 atoms, 24 k-points, bands at 33 k-points): 28 s on 4 vCPUs (AMD EPYC).", "r²SCAN+SOC single point with band energies (14 atoms, 24 k-points, with a search for the band edges over many further k-points): 22 s on 16 vCPUs (AMD EPYC).", "Together these used 23 vCPU-minutes.", "Of these, the runs added for a study of the band edges with spin–orbit coupling (methods run: r²SCAN, r²SCAN+SOC) used 14 vCPU-minutes.", "A calculation may also rest on runs that weren't added for it."]}}